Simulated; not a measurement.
{"compound": "ZrBr4", "formula": "Br4Zr", "g_per_mol": 410.8, "ligands_with_charges_guessed_from_their_bond_lengths": {"Br": "[Br-], bound by 1 Br in the start"}, "crystal": "This packing is hypothetical. The start is the measured structure of TiBr4 (Troyanov et al., 1990, Zhurnal Neorganicheskoi Khimii 35 882; COD 1535632), with its Ti replaced by Zr. A real crystal of the compound, if there is one, may pack or join in another way, which would probably make it less volatile. As it's used here, it's in Pa-3 and is made of molecules, with 8 Br4Zr in a primitive cell.", "method": "Plane-wave PAW DFT in VASP 6.6.1, at 520 eV, without spin–orbit coupling. rev-vdW-DF2 relaxed the crystal, with its cell and in its starting symmetry unless a mode at Γ proved clearly unstable, and the free molecule. r²SCAN-D4, r²SCAN+rVV10 and, in all but the dearest crystals, PBE0-D4 are single points on those structures. The compound is taken to stay this crystal and to evaporate whole: melting, other crystal forms, the loss of a ligand and decomposition weren't calculated, so a value doesn't show that it can be sublimed. Each molecule is in a cube that keeps it over 9 Å from its images, with a dipole correction. The crystal's k-mesh is 2×2×2 for its energies, in a primitive cell of 11.4×11.4×11.4 Å. PBE0's exact exchange is cut off at 7 Å in both phases. No larger or smaller molecule was tried in the vapour. Every method shares rev-vdW-DF2's harmonic vibrations. The crystal has no thermal expansion or disorder, which overstates the entropy of sublimation and the pressure. The gas is ideal, with one conformer and any mirror image. Above its melting point the real pressure is the liquid's, which is lower. The vibrations come from finite differences, of 0.015 Å in the gas and 0.015 Å in the crystal, in a cell of 40 atoms at one k-point, with Phonopy and no dipole–dipole correction. Imaginary modes count as real, and none as under 8 cm⁻¹.", "known_errors": ["In a check against measurements, rev-vdW-DF2 met our marks for enthalpies and temperatures, but missed our mark for changes between like compounds. They're mostly halides, carbonyls, cyclopentadienyls and β-diketonates, with no amide or alkoxide. Some vibrations, single points and gases' shapes were redone after its first scores.", "On 69 measured crystals the enthalpy's mean error was 13% in rev-vdW-DF2, 13% in r²SCAN-D4, 19% in r²SCAN+rVV10 and 11% in PBE0-D4, with biases of +8%, +3%, +17% and +3%. Part of that is the measurements', as two of one compound differ by 13% on average, in the 39 that have several. In rev-vdW-DF2 the change between 92 like pairs was off by 14 kJ/mol (81% of its mean size), with the right sign in 40 of the 53 changes of 10 kJ/mol or more.", "On 29, the kelvins at which a measured pressure is reached were off by 8%, 12%, 8% and 12%, in that order of methods, and the pressures by a mean 1.0, 1.6, 1.0 and 1.7 powers of ten. For the 16 metal-organics, hypothetical packings included, log10 of the calculated pressure over the measured one averaged +1.2, +1.9, +0.1 and +2.4, and 9 M(acac)3's entropies of sublimation were 12 to 20% too high, which r²SCAN+rVV10's high enthalpies offset.", "Hypothetical packings were off by 24% in 25 enthalpies and 15% in 6 temperatures, in rev-vdW-DF2. The worst temperature, ZrBr4's, was off by -44%.", "A second DFT program, our DFT code, repeated 44 early crystals' static energies on the same structures. It differed by a mean 1.5% in r²SCAN+rVV10, but was always lower in rev-vdW-DF2: by 4 to 7% for compounds with carbon, and by up to 18% for halides.", "In small crystals, 680 eV (six tested) or finer grids (five) moved the static energies by 0.6% at most. Another 3 Å on the least vacuum and the mesh's least repeat (eleven) moved them by up to 0.3%, or 2% in SbI3. A larger cell for the vibrations moved six crystals' entropies by up to 1.6%, and their lowest optical modes by up to 7%, but in 39 whose first cell had forces of over 0.04 eV/Å it moved the entropy by up to 6%, and in 17 of those a low mode by 10 to 58%. ", "For a random 30 early molecules of over 35 atoms, a longer search of the gas's shapes, from another seed, gained at most 0.6 kJ/mol (0.3% of the static energy). "], "spin": {"net_unpaired_electrons": "0", "about": "No other spin of the crystal's own molecule was calculated."}, "sublimation": [{"change": "ZrBr4, crystal → ZrBr4, gas", "static_energy_kJ_per_mol": {"rev-vdW-DF2": 62.9, "r²SCAN-D4": 52.8, "r²SCAN+rVV10": 62.5, "PBE0-D4": 71.4, "range": "18.6 kJ/mol, 30% of their mean size"}, "enthalpy_at_298_K_kJ_per_mol": {"rev-vdW-DF2": 57.9, "r²SCAN-D4": 47.8, "r²SCAN+rVV10": 57.5, "PBE0-D4": 66.5, "range": "18.7 kJ/mol, 33% of their mean size"}, "entropy_at_298_K_and_1_bar_J_per_mol_K": 161, "zero_point_change_kJ_per_mol": -1.2}], "vapour_pressure_over_the_crystal": {"°C": [-50, 0, 25, 50], "log10_Pa": {"rev-vdW-DF2": [-0.2, 2.3, 3.2, 4.0], "r²SCAN-D4": [2.2, 4.2, 5.0, 5.7], "r²SCAN+rVV10": [-0.1, 2.4, 3.3, 4.1], "PBE0-D4": [-2.2, 0.7, 1.7, 2.6], "range": [4.4, 3.5, 3.3, 3.1]}, "K_at_which_it_is_133_Pa_(1_Torr)": {"rev-vdW-DF2": 269, "r²SCAN-D4": 223, "r²SCAN+rVV10": 267, "PBE0-D4": 309, "range": "86 K, 32% of their mean size"}}, "parts_of_the_first_static_energy_kJ_per_mol": {"parting_the_rigid_molecules_in_rev-vdW-DF2": 62.9, "their_relaxing_in_the_gas_in_rev-vdW-DF2": 0.0, "the_D4_term_of_r²SCAN-D4": 33.7, "the_D4_term_of_PBE0-D4": 79.8}, "in_rev-vdW-DF2": {"mean_bonds_Å": {"relaxed_crystal": {"Zr–Br": 2.478}, "gas": {"Zr–Br": 2.476}}, "crystal": {"density_g_per_cm3": 3.656, "short_contacts_between_molecules_Å": {"Br···Br": 3.96}, "lowest_optical_modes_at_Γ_cm-1": "24 26 26 27 27 27 28 28 28 29 29 29", "space_group": "Pa-3", "hall_symbol": "-P 2ac 2ab 3", "cell_Å_and_degrees": [11.428, 11.428, 11.428, 90.0, 90.0, 90.0], "fractional_sites": "Zr 0.1286 0.1286 0.1286; Br 0.2537 0.2537 0.2537; Br 0.0040 0.0015 0.2524"}, "gas": {"ZrBr4": {"search": "The learned potential OrbMol-v2 relaxed 8 shaken starts, with any groups turned, and no other isomer tried. DFT relaxed the shape that it has in the crystal's start, and the potential's lowest. They ended within 0.3 kJ/mol.", "ligand_atoms_at_bonding_distance": "Zr has 4 Br", "dipole_D": 0.0, "symmetry_within_0.3_Å": {"symmetry_number": 12}, "lowest_modes_cm-1": "59 59 69 69 69 221 308 308 308", "structure_Å": "Zr 0.000 0.000 0.000; Br 1.072 1.638 1.517; Br -1.492 1.190 -1.578; Br -1.325 -1.614 1.331; Br 1.745 -1.214 -1.270"}}}, "doubts": ["Zr is larger than Ti, and has few and small ligands here, so the real compound may well form bridges, and be far less volatile."], "run_times": ["r²SCAN single point on a molecule, to choose its spin, in VASP (5 atoms): 54 s on 16 vCPUs (AMD EPYC).", "rev-vdW-DF2 relaxation of a crystal and its cell in VASP (40 atoms): 596 s on 16 vCPUs (AMD EPYC).", "rev-vdW-DF2 force constants of a crystal by finite differences in VASP (40 atoms): 307 s on 16 vCPUs (AMD EPYC).", "phonons and free energies from the force constants, in Phonopy (40 atoms): 2 s on 4 vCPUs (AMD EPYC).", "single points on a crystal, up to r²SCAN+rVV10, in VASP (40 atoms): 341 s on 16 vCPUs (AMD EPYC).", "single points on a crystal, up to PBE0, in VASP (40 atoms): 1,831 s on 16 vCPUs (AMD EPYC).", "rev-vdW-DF2 single point on a molecule in its crystal's shape, in VASP (5 atoms): 48 s on 16 vCPUs (AMD EPYC).", "a search of a molecule's shapes, with the learned potential OrbMol-v2 (5 atoms): 9 s on 8 vCPUs (AMD EPYC).", "rev-vdW-DF2 relaxation of a molecule in VASP, 2 runs (5 atoms): 118 to 207 s each on 16 vCPUs (Intel Xeon).", "rev-vdW-DF2 force constants of a molecule by finite differences in VASP (5 atoms): 340 s on 16 vCPUs (AMD EPYC).", "single points on a molecule, up to r²SCAN+rVV10, in VASP (5 atoms): 140 s on 16 vCPUs (AMD EPYC).", "single points on a molecule, up to PBE0, in VASP (5 atoms): 66 s on 16 vCPUs (AMD EPYC)."]}